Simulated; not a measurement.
{"series": "Core levels after adsorption of aromatic rings on hydroxylated anatase TiO₂(001), with 4.7 terminal OH per nm²", "what_changes": "the ring", "about": "These values are gathered from the members' own records, and the series may have further members that aren't given here. A pair of members is compared in the methods that have both. The methods disagree on it if two put it in opposite orders, each by more than any stated margin, and it's otherwise too close to tell if one is within that margin. Signs are counted likewise. A percentage is null where the mean size is within the margin. Agreement between methods doesn't show that they're right.", "quantities": [{"quantity": "N 1s binding energy from the clean face's vacuum level, in eV", "methods_and_checks": ["Plane-wave PAW DFT in VASP 6.6.1, as the difference of total energies with and without a core hole, corrected on a surface for the hole's periodic images. Each functional takes the same structure, which r²SCAN+rVV10 in our DFT code relaxed, mostly from a learned potential's proposal. Each element's binding energies are tied to one measured line, so the functionals' agreement on their size shows little, and it's their changes between members that test them. The runs have a frozen core, and on our test molecules r²SCAN's 2p shifts of Al, Si, P and S were on average 6 to 7% larger than all-electron PySCF's, by up to 0.6 eV, and some metals' were off by as large a share or more. A small shift whose initial- and final-state parts nearly cancel can be off by a larger one. A member with unlike atoms of an element gives the sort that its note names. Unless the quantity names an element, that atom can be of another element from one member to the next, as the one that binds comes first. Outside metals each face has its own zero, its vacuum level, so a change of binding energy between faces includes that of their potentials, and spectra wouldn't show it as it stands. Members can differ in their site and coverage, and their own records have the known errors."], "members": [{"member": "pyridine", "note": "1s of N in pyridine, bonded to 2 C, and to Ti of the surface", "r²SCAN": 405.0, "HSE06": 405.11, "PBEsol": 405.04}, {"member": "imidazole", "note": "1s of N in imidazole, bonded to 2 C, and to Ti of the surface", "r²SCAN": 405.0, "HSE06": 405.11, "PBEsol": 405.05}, {"member": "triazole", "note": "1s of N in triazole, bonded to C and N, and to Ti of the surface", "r²SCAN": 405.76, "HSE06": 405.89, "PBEsol": 405.8}, {"member": "benzotriazole", "note": "1s of N in benzotriazole, bonded to 2 N, and to Ti of the surface; its sort is unchecked against measurements", "r²SCAN": 406.41, "HSE06": 406.57, "PBEsol": 406.44}], "agreement": {"margin": 0.1, "all methods": {"on_each_member's_sign": {"agree": 4, "disagree": 0}, "on_each_pair's_order": {"agree": 5, "disagree": 0, "too_close_to_tell": 1}}, "HSE06 against r²SCAN": {"on_each_member's_sign": {"agree": 4, "disagree": 0}, "on_each_pair's_order": {"agree": 5, "disagree": 0, "too_close_to_tell": 1}, "mean_difference": 0.127, "mean_absolute_difference_as_percent_of_the_mean_size": 0.0, "mean_absolute_difference_in_changes_between_members_as_percent_of_their_mean_size": 3.4}, "PBEsol against r²SCAN": {"on_each_member's_sign": {"agree": 4, "disagree": 0}, "on_each_pair's_order": {"agree": 5, "disagree": 0, "too_close_to_tell": 1}, "mean_difference": 0.04, "mean_absolute_difference_as_percent_of_the_mean_size": 0.0, "mean_absolute_difference_in_changes_between_members_as_percent_of_their_mean_size": 1.2}}}, {"quantity": "shift of the named atom's line from the free molecule's, in eV", "methods_and_checks": ["Plane-wave PAW DFT in VASP 6.6.1, as the difference of total energies with and without a core hole, corrected on a surface for the hole's periodic images. Each functional takes the same structure, which r²SCAN+rVV10 in our DFT code relaxed, mostly from a learned potential's proposal. Each element's binding energies are tied to one measured line, so the functionals' agreement on their size shows little, and it's their changes between members that test them. The runs have a frozen core, and on our test molecules r²SCAN's 2p shifts of Al, Si, P and S were on average 6 to 7% larger than all-electron PySCF's, by up to 0.6 eV, and some metals' were off by as large a share or more. A small shift whose initial- and final-state parts nearly cancel can be off by a larger one. A member with unlike atoms of an element gives the sort that its note names. Unless the quantity names an element, that atom can be of another element from one member to the next, as the one that binds comes first. Outside metals each face has its own zero, its vacuum level, so a change of binding energy between faces includes that of their potentials, and spectra wouldn't show it as it stands. Members can differ in their site and coverage, and their own records have the known errors."], "members": [{"member": "pyridine", "note": "1s of N in pyridine, bonded to 2 C, and to Ti of the surface; counted from free pyridine's N bonded to 2 C", "r²SCAN": 0.42, "HSE06": 0.5, "PBEsol": 0.36}, {"member": "imidazole", "note": "1s of N in imidazole, bonded to 2 C, and to Ti of the surface; counted from free imidazole's N bonded to 2 C", "r²SCAN": 0.67, "HSE06": 0.73, "PBEsol": 0.6}, {"member": "triazole", "note": "1s of N in triazole, bonded to C and N, and to Ti of the surface; counted from free triazole's N bonded to C and N", "r²SCAN": -0.04, "HSE06": 0.01, "PBEsol": -0.12}, {"member": "benzotriazole", "note": "1s of N in benzotriazole, bonded to 2 N, and to Ti of the surface; counted from free benzotriazole's N bonded to 2 N; its sort is unchecked against measurements", "r²SCAN": 0.26, "HSE06": 0.28, "PBEsol": 0.21}], "agreement": {"margin": 0.1, "all methods": {"on_each_member's_sign": {"agree": 3, "disagree": 0, "too_close_to_tell": 1}, "on_each_pair's_order": {"agree": 6, "disagree": 0}}, "HSE06 against r²SCAN": {"on_each_member's_sign": {"agree": 3, "disagree": 0, "too_close_to_tell": 1}, "on_each_pair's_order": {"agree": 6, "disagree": 0}, "mean_difference": 0.0525, "mean_absolute_difference_as_percent_of_the_mean_size": 15.1, "mean_absolute_difference_in_changes_between_members_as_percent_of_their_mean_size": 8.3}, "PBEsol against r²SCAN": {"on_each_member's_sign": {"agree": 3, "disagree": 0, "too_close_to_tell": 1}, "on_each_pair's_order": {"agree": 6, "disagree": 0}, "mean_difference": -0.065, "mean_absolute_difference_as_percent_of_the_mean_size": 18.7, "mean_absolute_difference_in_changes_between_members_as_percent_of_their_mean_size": 4.4}}}, {"quantity": "C 1s binding energy from the clean face's vacuum level, in eV", "methods_and_checks": ["Plane-wave PAW DFT in VASP 6.6.1, as the difference of total energies with and without a core hole, corrected on a surface for the hole's periodic images. Each functional takes the same structure, which r²SCAN+rVV10 in our DFT code relaxed, mostly from a learned potential's proposal. Each element's binding energies are tied to one measured line, so the functionals' agreement on their size shows little, and it's their changes between members that test them. The runs have a frozen core, and on our test molecules r²SCAN's 2p shifts of Al, Si, P and S were on average 6 to 7% larger than all-electron PySCF's, by up to 0.6 eV, and some metals' were off by as large a share or more. A small shift whose initial- and final-state parts nearly cancel can be off by a larger one. A member with unlike atoms of an element gives the sort that its note names. Unless the quantity names an element, that atom can be of another element from one member to the next, as the one that binds comes first. Outside metals each face has its own zero, its vacuum level, so a change of binding energy between faces includes that of their potentials, and spectra wouldn't show it as it stands. Members can differ in their site and coverage, and their own records have the known errors."], "members": [{"member": "pyridine", "note": "1s of C in pyridine, bonded to H, N and C", "r²SCAN": 291.22, "HSE06": 291.34, "PBEsol": 291.21}, {"member": "imidazole", "note": "1s of C in imidazole, bonded to H and 2 N", "r²SCAN": 292.21, "HSE06": 292.36, "PBEsol": 292.14}, {"member": "triazole", "note": "1s of C in triazole, bonded to H and 2 N; the mean of 1 at 291.92 and 1 at 292.38 in r²SCAN", "r²SCAN": 292.15, "HSE06": 292.31, "PBEsol": 292.06}, {"member": "benzotriazole", "note": "1s of C in benzotriazole, bonded to N and 2 C; the mean of 1 at 291.25 and 1 at 291.72 in r²SCAN; its sort is unchecked against measurements", "r²SCAN": 291.48, "HSE06": 291.6, "PBEsol": 291.51}], "agreement": {"margin": 0.1, "all methods": {"on_each_member's_sign": {"agree": 4, "disagree": 0}, "on_each_pair's_order": {"agree": 5, "disagree": 0, "too_close_to_tell": 1}}, "HSE06 against r²SCAN": {"on_each_member's_sign": {"agree": 4, "disagree": 0}, "on_each_pair's_order": {"agree": 5, "disagree": 0, "too_close_to_tell": 1}, "mean_difference": 0.138, "mean_absolute_difference_as_percent_of_the_mean_size": 0.0, "mean_absolute_difference_in_changes_between_members_as_percent_of_their_mean_size": 4.1}, "PBEsol against r²SCAN": {"on_each_member's_sign": {"agree": 4, "disagree": 0}, "on_each_pair's_order": {"agree": 5, "disagree": 0, "too_close_to_tell": 1}, "mean_difference": -0.035, "mean_absolute_difference_as_percent_of_the_mean_size": 0.0, "mean_absolute_difference_in_changes_between_members_as_percent_of_their_mean_size": 11.5}}}, {"quantity": "shift from the substrate's own line, of a surface atom that the species has changed, in eV", "methods_and_checks": ["Plane-wave PAW DFT in VASP 6.6.1, as the difference of total energies with and without a core hole, corrected on a surface for the hole's periodic images. Each functional takes the same structure, which r²SCAN+rVV10 in our DFT code relaxed, mostly from a learned potential's proposal. Each element's binding energies are tied to one measured line, so the functionals' agreement on their size shows little, and it's their changes between members that test them. The runs have a frozen core, and on our test molecules r²SCAN's 2p shifts of Al, Si, P and S were on average 6 to 7% larger than all-electron PySCF's, by up to 0.6 eV, and some metals' were off by as large a share or more. A small shift whose initial- and final-state parts nearly cancel can be off by a larger one. A member with unlike atoms of an element gives the sort that its note names. Unless the quantity names an element, that atom can be of another element from one member to the next, as the one that binds comes first. Outside metals each face has its own zero, its vacuum level, so a change of binding energy between faces includes that of their potentials, and spectra wouldn't show it as it stands. Members can differ in their site and coverage, and their own records have the known errors."], "members": [{"member": "pyridine", "note": "2p3/2 of surface Ti bonded to 5 O, and to N of the species", "r²SCAN": -0.08, "HSE06": -0.14, "PBEsol": -0.05}, {"member": "imidazole", "note": "2p3/2 of surface Ti bonded to 5 O, and to N of the species", "r²SCAN": -0.02, "HSE06": -0.07, "PBEsol": 0.01}, {"member": "triazole", "note": "2p3/2 of surface Ti bonded to 5 O, and to N of the species", "r²SCAN": 0.03, "HSE06": 0.0, "PBEsol": 0.06}, {"member": "benzotriazole", "note": "2p3/2 of surface Ti bonded to 5 O, and to N of the species; its sort is unchecked against measurements", "r²SCAN": -0.03, "HSE06": -0.07, "PBEsol": 0.01}], "agreement": {"margin": 0.1, "all methods": {"on_each_member's_sign": {"agree": 0, "disagree": 0, "too_close_to_tell": 4}, "on_each_pair's_order": {"agree": 1, "disagree": 0, "too_close_to_tell": 5}}, "HSE06 against r²SCAN": {"on_each_member's_sign": {"agree": 0, "disagree": 0, "too_close_to_tell": 4}, "on_each_pair's_order": {"agree": 1, "disagree": 0, "too_close_to_tell": 5}, "mean_difference": -0.045, "mean_absolute_difference_as_percent_of_the_mean_size": null, "mean_absolute_difference_in_changes_between_members_as_percent_of_their_mean_size": null}, "PBEsol against r²SCAN": {"on_each_member's_sign": {"agree": 0, "disagree": 0, "too_close_to_tell": 4}, "on_each_pair's_order": {"agree": 1, "disagree": 0, "too_close_to_tell": 5}, "mean_difference": 0.0325, "mean_absolute_difference_as_percent_of_the_mean_size": null, "mean_absolute_difference_in_changes_between_members_as_percent_of_their_mean_size": null}}}]}